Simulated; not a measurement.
{"formula": "Sr3RhTi2O9", "space_group": "P4/mmm", "property": "band gap", "method": {"name": "HSE06, without phonons or spin–orbit coupling", "program": "dft", "known_error": "In our tests HSE06 left no gap in two magnets that are measured to have one of about 1 eV or more."}, "notes": ["The calculation keeps the crystal's symmetry, so it could miss a gap that needs orbitals or charges to order, or atoms to pair.", "Spin–orbit coupling, which is left out, can open a gap in a partly filled 4d or 5d shell.", "An atomic sphere holds only a third to three quarters of a 4d or 5d ion's spin.", "The remaining notes are on the crystal's structure and ground state.", "Without a U, r²SCAN can turn an insulating oxide or halide with moments into a metal.", "r²SCAN can give a metal moments that are too large, or that the real one lacks, and can choose the wrong order."], "caution": "The crystal's structure or ground state is in some doubt; see the notes after the results.", "structure": {"cell": {"a": 3.913, "c": 11.739}, "sites": [["Sr", "1a", 0, 0, 0], ["Sr", "2g", 0, 0, 0.3315], ["Rh", "1d", 0.5, 0.5, 0.5], ["Ti", "2h", 0.5, 0.5, 0.166], ["O", "1c", 0.5, 0.5, 0], ["O", "2e", 0, 0.5, 0.5], ["O", "2h", 0.5, 0.5, 0.3307], ["O", "4i", 0, 0.5, 0.1653]], "relaxed_in": "r²SCAN", "starting_structure": "a calculated one, made by putting other elements into a structure from the Materials Project or the Crystallography Open Database and relaxing it with the learned potential PET-OMat"}, "values": {"band_gap_eV": 0.0, "sizes_of_the_largest_moments_within_atomic_spheres_μB": {"Rh": 0.54, "O": 0.18}}, "ground_state": {"method": "r²SCAN", "program": "dft", "energy_above_hull_meV_per_atom": 20, "band_gap_eV": 0.0, "magnetic_order": "ferromagnetic", "kind_of_order_is_decided_in_this_method": false}, "notes_on_the_results": {"notes": ["It isn't counted as a half-metal in HSE06: the majority spin has a gap of 0.85 eV, but the Fermi level lies at or beyond its upper edge.", "The remaining notes are on the crystal's structure and ground state.", "Another structure of this formula, one from Alexandria in space group P-3m1, lies 20 meV per atom below the crystal.", "The magnetic order is undecided, since the lowest states are too close to rank with confidence.", "The ground state leaves out spin–orbit coupling, which is strong on Rh, and can change or remove the moments, and with them the order and any gap."]}, "run_times": {"this_property": ["HSE06 single point with band energies, 2 runs (15 atoms, 147 k-points, bands at 7 k-points, spin-polarised): 70 to 80 s each on 16 vCPUs (AMD EPYC).", "PBEsol+U single point, 4 runs (15 atoms, 16 k-points, spin-polarised): 6 to 9 s each on 4 vCPUs (Intel Xeon), summing to 31 s.", "PBEsol+U search for the lowest filling of the orbitals (15 atoms, 16 k-points, spin-polarised, light settings): 42 s on 4 vCPUs (Intel Xeon).", "Together these used 45 vCPU-minutes."]}}